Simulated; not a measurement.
{"material": "amorphous SiO₂/largely crystalline HfO₂ with an oxide layer of 75% Sr and 25% Ge", "family": "dipole layers between amorphous silica and largely crystalline hafnia", "design": {"dopant": "Ge", "codopant": "Sr", "share": 75}, "added_cations_1e14_per_cm2": {"Ge": 1.81, "Sr": 5.44}, "method": "Learned potentials made this structure. NEP89 quenched the two films, and PET-MAD relaxed them, and then, with every mass set to 25 u, melted the middle of the stack at 5000 K, held it at 3200 K for 4.5 ps, cooled it to 1400 K in 9 ps and then to 100 K, and relaxed it. r²SCAN at 500 eV (PAW, Γ point, dipole correction) then relaxed it for up to 12 steps, towards 0.12 eV/Å. Atoms tagged 0 stayed where the potentials put them, and those tagged 2 moved as one body. The undoped stacks' and crystalline oxides' values were calculated beforehand in the DFT code, with the same PAW files. A threshold shift is the vacuum step of a blank, which is the same stack with a layer of HfO₂, less this stack's.", "check_against_measurements": "This method missed its check: for six elements, differences between mean shifts were 0.32 V off, where 0.25 was allowed and predicting no change gives 0.44. That supports a large change's direction, and not its size. The other quantities are unchecked. No measured shift was compared for Ge. Measured with Sr alone, in other stacks: the most negative of five caps of unknown dose (Kirsch et al., Applied Physics Letters, 2008), whose shifts were 0.25 to 0.6 V in size (Sivasubramani et al., VLSI Symposium 2007).", "limits": "There is no silicon channel, gate metal or fixed charge, and the layer was put at the interface by hand. The potentials have no explicit long-range electrostatics. PET-MAD's energies favour large dipoles more than r²SCAN's do, so it probably exaggerates differences between layers. The slab's free faces can set its gap. The melt's height is fixed by an assumed volume for each oxide, which the added thickness mostly repeats.", "note": "This is one small glass. Its step scatters from glass to glass by 0.6 to 1.2 V, depending on the layer, so only the mean of many is a prediction. A state's shares are as the DFT code divides it among the atoms, and another division would give other shares.", "zero_of_the_shifts": "The blank only adds HfO₂ to HfO₂, which should shift nothing, yet its vacuum step lies 0.26 ± 0.05 V from that of the stack with no layer, for an unknown cause. So the zero of these shifts is unsure by about that much, and those from the blank were mostly more negative than the measured ones.", "threshold_shift_of_all_cells_V": {"mean": -0.923, "standard_error": 0.083, "cells": 128, "mean_from_the_stack_with_no_layer": -0.659}, "r2SCAN": {"vacuum_step_hafnia_less_silica_eV": 0.177, "slab_gap_eV": 3.705, "highest_filled_state_shares": {"Si": 0.0, "O": 0.95, "Hf": 0.05, "Sr": 0.0, "Ge": 0.0}, "lowest_empty_state_shares": {"Si": 0.17, "O": 0.66, "Hf": 0.01, "Sr": 0.1, "Ge": 0.06}, "threshold_shift_V": -2.009, "largest_force_left_eV_per_angstrom": 0.072, "dopants": {"Ge": {"effective_coordination_number": 3.92, "oxygen_bond_angstrom": 1.778, "share_of_its_oxygens_on_Si": 0.43, "share_of_its_oxygens_on_Hf": 0.29}, "Sr": {"effective_coordination_number": 4.79, "oxygen_bond_angstrom": 2.535, "share_of_its_oxygens_on_Si": 0.54, "share_of_its_oxygens_on_Hf": 0.54}}, "Si_O_Si_bridges": 42, "oxygens_on_one_Si": 12, "O_O_bonds": 0}, "structure_from_the_learned_potentials": {"cell_angstrom": [10.5, 10.5, 29.0], "elements": "Si O O O O Si O Si O O O O O O O O Si O O O O Si Si O Si Si Si Si O O O O O O O O O Si O O O Si Si O O O Si O Si Si Si Si O O Si O O O O O O O Si Si O O Si Si O Si O O Hf O O O Hf O O Hf O Hf Hf Hf O O O Hf Hf Hf O O O O O O O O O O O Hf O Hf Hf O O O Hf Hf O Hf O Hf O O O O O Hf Hf O O O O O Hf O O O O Hf Hf O Hf O O O O O O O Hf Hf O O O O O O Sr Sr Sr O Sr Sr O Ge Sr Ge O O", "tags": "111110011001101000000000011101110111111111001001100110110110101100000001212111111121211212121212122122221121111111212222212221112212211122221222111111111111111111", "positions_angstrom": [[2.511, 9.556, 10.859], [5.964, 4.691, 11.625], [9.727, 8.767, 12.516], [2.319, 7.918, 11.133], [3.999, 10.174, 10.42], [8.188, 0.898, 6.736], [1.486, 5.811, 5.087], [1.814, 1.031, 13.312], [2.91, 6.058, 16.282], [5.612, 6.841, 7.084], [10.018, 4.666, 8.346], [7.976, 2.303, 10.315], [7.238, 5.834, 16.388], [2.063, 1.444, 7.707], [8.715, 9.044, 10.25], [3.98, 1.221, 5.758], [5.26, 0.381, 6.329], [0.76, 6.857, 7.402], [5.217, 0.581, 7.93], [10.128, 4.132, 5.84], [8.543, 2.496, 7.063], [6.962, 6.324, 7.882], [1.515, 7.2, 5.996], [6.756, 0.891, 5.924], [4.861, 9.972, 9.038], [1.417, 6.517, 10.95], [9.5, 2.125, 10.653], [9.604, 10.349, 13.015], [9.312, 0.175, 5.762], [1.563, 2.564, 12.829], [5.546, 7.269, 11.645], [1.383, 5.365, 12.122], [3.102, 7.544, 6.21], [10.402, 7.03, 10.716], [5.814, 2.727, 13.484], [2.076, 10.346, 12.186], [6.296, 9.55, 9.69], [6.581, 4.358, 16.577], [1.569, 10.11, 9.706], [10.451, 1.641, 9.387], [6.527, 5.833, 9.395], [7.811, 9.17, 14.894], [1.259, 4.335, 5.801], [4.125, 8.691, 8.345], [1.776, 5.747, 9.578], [7.865, 5.227, 7.017], [2.407, 1.551, 6.077], [8.012, 6.712, 11.544], [5.493, 7.419, 13.286], [0.943, 5.465, 8.224], [9.067, 4.085, 7.096], [7.721, 9.168, 8.994], [8.197, 10.461, 13.849], [0.387, 9.993, 7.626], [9.167, 7.875, 11.251], [0.371, 0.344, 13.933], [1.448, 0.438, 5.381], [9.508, 0.879, 11.786], [7.009, 9.666, 16.201], [7.754, 7.709, 8.315], [10.18, 3.445, 11.356], [8.077, 10.421, 8.081], [6.508, 6.094, 11.002], [0.617, 3.928, 12.613], [0.643, 8.482, 5.444], [5.111, 9.277, 6.005], [0.287, 9.986, 6.003], [4.492, 8.036, 6.888], [2.027, 2.975, 5.343], [0.948, 0.635, 8.628], [1.867, 4.512, 7.304], [10.317, 4.26, 13.976], [8.544, 9.719, 22.374], [1.237, 7.992, 18.111], [4.663, 9.712, 23.86], [6.129, 2.714, 20.036], [10.28, 0.942, 19.712], [3.719, 1.14, 18.263], [8.822, 9.756, 20.134], [2.362, 6.203, 18.475], [9.107, 8.282, 15.11], [5.038, 7.938, 19.838], [0.71, 0.958, 23.471], [2.439, 9.735, 18.37], [7.429, 0.97, 22.091], [3.634, 4.464, 18.348], [8.887, 7.949, 18.25], [5.961, 0.965, 23.485], [7.669, 6.279, 18.569], [3.301, 6.203, 22.38], [3.612, 9.727, 20.144], [1.854, 9.705, 23.899], [6.154, 6.17, 19.987], [4.664, 6.207, 23.862], [3.572, 6.163, 20.266], [1.856, 6.202, 23.899], [1.189, 1.02, 18.074], [7.109, 6.219, 23.913], [1.859, 2.704, 23.898], [1.076, 4.424, 18.101], [4.714, 4.462, 21.897], [0.712, 7.956, 23.476], [4.71, 0.96, 21.899], [0.711, 4.455, 23.475], [2.366, 2.75, 18.53], [2.547, 3.076, 16.259], [4.667, 2.714, 23.854], [8.894, 4.447, 18.29], [7.623, 2.62, 18.597], [10.302, 8.011, 19.7], [3.596, 4.552, 13.862], [5.013, 0.968, 19.79], [7.582, 3.103, 16.414], [10.266, 4.475, 19.766], [9.956, 0.97, 21.887], [3.576, 2.73, 20.26], [9.961, 7.964, 21.892], [4.714, 7.955, 21.902], [9.914, 9.719, 23.845], [5.96, 4.465, 23.487], [8.547, 6.218, 22.38], [6.408, 7.933, 18.232], [7.432, 7.967, 22.094], [7.11, 2.716, 23.907], [7.106, 9.716, 23.904], [8.856, 6.217, 20.231], [4.952, 4.455, 19.843], [6.148, 9.716, 19.934], [2.183, 0.955, 22.083], [9.915, 6.213, 23.853], [8.846, 2.682, 20.232], [8.545, 2.719, 22.376], [3.3, 9.706, 22.382], [0.874, 9.738, 19.916], [7.556, 9.719, 18.413], [0.871, 6.224, 19.915], [9.958, 4.467, 21.891], [2.187, 7.954, 22.09], [7.431, 4.472, 22.096], [2.183, 4.455, 22.085], [0.87, 2.712, 19.967], [9.917, 2.715, 23.847], [5.962, 7.962, 23.489], [3.299, 2.707, 22.377], [4.142, 7.943, 13.902], [6.749, 8.309, 13.898], [2.935, 0.775, 14.364], [3.242, 9.582, 16.552], [5.979, 5.92, 13.887], [6.387, 0.99, 18.182], [6.64, 1.236, 11.856], [8.569, 6.134, 14.305], [10.315, 3.036, 16.236], [3.741, 7.783, 18.36], [4.604, 1.218, 15.958], [2.023, 8.786, 14.749], [6.337, 4.398, 18.211], [3.384, 4.493, 15.659], [4.966, 7.776, 16.289], [5.274, 4.335, 13.29], [5.145, 4.072, 15.894], [8.936, 1.032, 18.157]]}, "structure_after_r2SCAN": {"cell_angstrom": [10.5, 10.5, 29.0], "elements": "Si O O O O Si O Si O O O O O O O O Si O O O O Si Si O Si Si Si Si O O O O O O O O O Si O O O Si Si O O O Si O Si Si Si Si O O Si O O O O O O O Si Si O O Si Si O Si O O Hf O O O Hf O O Hf O Hf Hf Hf O O O Hf Hf Hf O O O O O O O O O O O Hf O Hf Hf O O O Hf Hf O Hf O Hf O O O O O Hf Hf O O O O O Hf O O O O Hf Hf O Hf O O O O O O O Hf Hf O O O O O O Sr Sr Sr O Sr Sr O Ge Sr Ge O O", "tags": "111110011001101000000000011101110111111111001001100110110110101100000001212111111121211212121212122122221121111111212222212221112212211122221222111111111111111111", "positions_angstrom": [[2.556, 9.6, 10.852], [6.167, 4.743, 11.674], [9.916, 8.914, 12.397], [2.446, 7.962, 11.072], [3.998, 10.25, 10.369], [8.188, 0.898, 6.736], [1.486, 5.811, 5.087], [2.017, 1.106, 13.296], [3.376, 6.2, 16.32], [5.612, 6.841, 7.084], [10.018, 4.666, 8.346], [8.139, 2.556, 10.317], [7.754, 5.943, 16.346], [2.063, 1.444, 7.707], [8.774, 9.085, 10.198], [3.98, 1.221, 5.758], [5.26, 0.381, 6.329], [0.76, 6.857, 7.402], [5.217, 0.581, 7.93], [10.128, 4.132, 5.84], [8.543, 2.496, 7.063], [6.962, 6.324, 7.882], [1.515, 7.2, 5.996], [6.756, 0.891, 5.924], [4.861, 9.972, 9.038], [1.552, 6.566, 10.913], [9.652, 2.277, 10.619], [9.804, 10.477, 12.943], [9.312, 0.175, 5.762], [1.845, 2.628, 12.738], [5.735, 7.331, 11.652], [1.61, 5.436, 12.089], [3.102, 7.544, 6.21], [10.537, 7.089, 10.7], [6.109, 2.815, 13.558], [2.236, 10.374, 12.209], [6.296, 9.527, 9.67], [7.095, 4.469, 16.554], [1.534, 10.144, 9.754], [10.493, 1.714, 9.314], [6.584, 5.837, 9.404], [8.122, 9.269, 14.833], [1.259, 4.335, 5.801], [4.125, 8.691, 8.345], [1.828, 5.765, 9.535], [7.865, 5.227, 7.017], [2.407, 1.551, 6.077], [8.18, 6.771, 11.498], [5.766, 7.513, 13.292], [0.943, 5.465, 8.224], [9.067, 4.085, 7.096], [7.727, 9.165, 8.992], [8.412, 10.573, 13.79], [0.387, 9.993, 7.626], [9.308, 7.962, 11.21], [0.539, 0.51, 13.873], [1.448, 0.438, 5.381], [9.638, 1.012, 11.72], [7.394, 9.759, 16.171], [7.754, 7.709, 8.315], [10.442, 3.536, 11.304], [8.077, 10.421, 8.081], [6.668, 6.136, 11.012], [0.884, 3.982, 12.575], [0.643, 8.482, 5.444], [5.111, 9.277, 6.005], [0.287, 9.986, 6.003], [4.492, 8.036, 6.888], [2.027, 2.975, 5.343], [0.948, 0.635, 8.628], [1.867, 4.512, 7.304], [10.611, 4.298, 13.948], [9.151, 9.838, 22.351], [1.77, 8.112, 18.072], [5.27, 9.832, 23.837], [6.708, 2.837, 20.015], [10.844, 1.064, 19.687], [4.269, 1.241, 18.244], [9.404, 9.875, 20.09], [2.905, 6.333, 18.491], [9.438, 8.394, 14.977], [5.614, 8.052, 19.822], [1.316, 1.077, 23.448], [3.004, 9.851, 18.394], [8.036, 1.09, 22.068], [4.191, 4.588, 18.306], [9.438, 8.064, 18.209], [6.567, 1.084, 23.462], [8.226, 6.398, 18.539], [3.908, 6.323, 22.357], [4.202, 9.857, 20.137], [2.461, 9.825, 23.876], [6.734, 6.278, 19.956], [5.27, 6.326, 23.839], [4.163, 6.278, 20.235], [2.462, 6.322, 23.876], [1.738, 1.144, 18.067], [7.715, 6.338, 23.89], [2.465, 2.823, 23.875], [1.626, 4.552, 18.103], [5.32, 4.582, 21.874], [1.318, 8.075, 23.452], [5.316, 1.08, 21.876], [1.317, 4.575, 23.451], [2.919, 2.86, 18.535], [3.064, 3.159, 16.296], [5.273, 2.834, 23.831], [9.447, 4.557, 18.247], [8.17, 2.732, 18.577], [10.855, 8.134, 19.669], [3.918, 4.652, 13.947], [5.585, 1.09, 19.768], [8.088, 3.214, 16.372], [10.82, 4.596, 19.745], [10.563, 1.089, 21.864], [4.164, 2.851, 20.227], [10.567, 8.083, 21.869], [5.32, 8.074, 21.879], [10.52, 9.838, 23.822], [6.567, 4.585, 23.464], [9.153, 6.338, 22.357], [6.954, 8.043, 18.205], [8.038, 8.086, 22.071], [7.716, 2.836, 23.884], [7.713, 9.836, 23.881], [9.432, 6.338, 20.186], [5.515, 4.572, 19.817], [6.73, 9.829, 19.919], [2.789, 1.075, 22.06], [10.521, 6.333, 23.83], [9.424, 2.804, 20.193], [9.151, 2.839, 22.353], [3.906, 9.826, 22.358], [1.453, 9.854, 19.895], [8.098, 9.832, 18.395], [1.437, 6.355, 19.916], [10.565, 4.586, 21.868], [2.794, 8.073, 22.067], [8.038, 4.592, 22.073], [2.79, 4.574, 22.062], [1.443, 2.836, 19.963], [10.524, 2.834, 23.824], [6.569, 8.082, 23.466], [3.906, 2.826, 22.353], [4.432, 8.05, 13.929], [7.027, 8.424, 13.86], [3.115, 0.856, 14.375], [3.747, 9.711, 16.529], [6.31, 6.037, 13.89], [6.947, 1.101, 18.169], [6.892, 1.42, 11.879], [8.924, 6.205, 14.237], [10.793, 3.144, 16.26], [4.273, 7.94, 18.368], [4.961, 1.306, 15.877], [2.361, 8.907, 14.885], [6.874, 4.508, 18.178], [3.856, 4.622, 15.76], [5.446, 7.909, 16.291], [5.581, 4.432, 13.38], [5.643, 4.257, 15.861], [9.496, 1.16, 18.117]]}, "run_times": ["melt and quench of 2 cells with the learned potential PET-MAD, 64 runs (162 atoms): 2,434 to 6,188 s each on 4 vCPUs (AMD EPYC, Intel Xeon).", "r²SCAN relaxation, 128 runs (162 atoms): 106 to 1,242 s each on 16 vCPUs (AMD EPYC, Intel Xeon).", "HSE06 single point, 4 runs (162 atoms): 413 to 866 s each on 16 vCPUs (AMD EPYC, Intel Xeon)."]}